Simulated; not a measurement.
{"formula": "CeAg2CuCl8", "space_group": "P-1", "property": "magnetic ground state among collinear orders", "method": {"name": "r²SCAN+U+rVV10 (U = 3 eV on Cu)", "program": "dft", "known_error": "It can choose the wrong order, or give one to a crystal that really has none, and on three antiferromagnets of divalent Cu in our tests, r²SCAN with a U made the strongest coupling 1.3 to 1.9 times the measured one."}, "notes": ["The moments are spins alone, and a site's is that within a sphere whose radius is about 0.4 of its atom's shortest bond.", "A label such as Cl1 counts that element's sites, in the structure's order.", "In our tests on five chlorides and bromides, the gap in r²SCAN with a U was up to 1.5 eV too narrow.", "Where Cu is beyond divalent, the gap and the moments can be false: r²SCAN with a U gave both to LaCuO₃, whose films are paramagnetic metals (Wang et al., arXiv:2504.07369, 2025)."], "caution": "Some of these results are doubtful; see the notes after them.", "structure": {"cell": {"a": 6.034, "b": 6.284, "c": 7.644, "alpha": 87.68, "beta": 87.86, "gamma": 86.24}, "sites": [["Ag", "2i", 0.508, 0.5122, 0.7239], ["Ce", "1a", 0, 0, 0], ["Cu", "1b", 0, 0, 0.5], ["Cl", "2i", 0.2215, 0.146, 0.2684], ["Cl", "2i", 0.2567, 0.1614, 0.7545], ["Cl", "2i", 0.2571, 0.6485, 0.0038], ["Cl", "2i", 0.2275, 0.6908, 0.5032]], "relaxed_in": "r²SCAN+U+rVV10 (U = 3 eV on Cu)", "starting_structure": "a calculated one from the Alexandria database"}, "values": {"magnetic_order": "antiferromagnetic", "kind_of_order_is_decided_in_this_method": true, "net_moment_μB_per_formula_unit": 0.0, "site_moments_μB": {"Cu": [0.5, -0.5], "Cl1": [0.06, -0.06], "Cl4": [0.06, -0.06]}, "list_of_orders": [{"order": "the ground state's order (spins opposed in all of the Cu–Cu pairs at 6.03 Å, none at 6.28 Å and none at 7.64 Å)", "energy_meV_per_magnetic_atom": -11.8}, {"order": "spins opposed in none of the Cu–Cu pairs at 6.03 Å, all at 6.28 Å and none at 7.64 Å", "energy_meV_per_magnetic_atom": -11.7}, {"order": "spins opposed in none of the Cu–Cu pairs at 6.03 Å, all at 6.28 Å and all at 7.64 Å", "energy_meV_per_magnetic_atom": -11.4}, {"order": "spins opposed in all of the Cu–Cu pairs at 6.03 Å, none at 6.28 Å and all at 7.64 Å", "energy_meV_per_magnetic_atom": -10.6}, {"order": "parallel spins", "energy_meV_per_magnetic_atom": 0}]}, "ground_state": {"method": "r²SCAN+U+rVV10", "program": "dft", "energy_above_hull_meV_per_atom": 44}, "notes_on_the_results": {"notes": ["By their coarse meshes of k-points, the list's energies can be several meV off.", "The crystal's relaxation moved far from the starting structure.", "Spins are opposed in all of the Cu–Cu pairs at 6.03 Å and in none at 6.28 Å. The spins form alternating (100) layers, 6.0 Å apart. With its spins parallel, the net moment is 1.00 μB per formula unit, which counts the spin outside the spheres too.", "This is the lowest state found from 13 collinear starts. The list's distances and energies, per Cu, are from rougher runs with fewer k-points, on the structure relaxed from parallel spins. With the full k-points, and relaxed only where that promised a gain, this state lies 11.1 meV per Cu below parallel spins. Relaxing this order promised next to no gain, so its structure is the one to which the parallel start relaxed. The list leaves out further states, from −1.8 up.", "The electrons with a U may settle in several states, and this is the lowest that a search found in this cell."]}}